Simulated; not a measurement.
{"formula": "BaNdSn2S6", "space_group": "Pmc2_1", "property": "effective masses", "method": {"name": "r²SCAN without spin–orbit coupling or phonons, as the bare bands' conductivity masses, averaged over each edge's carriers at 300 K", "program": "Our DFT code and BoltzTraP2 26.3.1"}, "notes": ["A carrier's mass is the harmonic mean over directions.", "The distance to the next band is the least at one k-point, among the states within 0.1 eV of the edge.", "A density-of-states mass gives the effective density of states at 300 K, and can lie under the conductivity mass where a band isn't parabolic.", "Real 4f levels, which are left out, can lie within the gap, and then take the place of a band edge.", "The remaining notes are on the crystal's structure and ground state.", "Nd is calculated as trivalent, with its 4f electrons held in the core, so their moment and levels are left out. Its PAW file is pslibrary's, regenerated with an added f projector that was set by agreement with VASP.", "The ground state's values with spin–orbit coupling are our DFT code's without it, plus the changes that VASP finds in r²SCAN, since our DFT code can't add it with our PAW files that hold 4f electrons in the core."], "caution": "Some of these results are doubtful; see the notes after them.", "values": {"electron_mass_mₑ": 0.32, "electron_masses_by_direction_mₑ": {"along a": 0.24, "along c": 0.38, "along b": 0.38}, "electron_density_of_states_mass_mₑ": 0.31, "effective_density_of_conduction_states_at_300_K_per_cm3": 4.4e+18, "conduction_bottom_at": "Γ", "distance_to_the_next_conduction_band_eV": 0.35, "hole_mass_mₑ": 4.9, "hole_masses_by_direction_mₑ": {"along a": 3.0, "along c": 4.0, "along b": 32}, "hole_density_of_states_mass_mₑ": 3.9, "effective_density_of_valence_states_at_300_K_per_cm3": 2e+20, "valence_top_at": "Γ", "distance_to_the_next_valence_band_eV": 0.0}, "structure": {"cell": {"a": 4.021, "b": 20.205, "c": 12.032}, "sites": [["Ba", "2a", 0, 0.0792, 0], ["Ba", "2a", 0, 0.3644, 0.4365], ["Nd", "2a", 0, 0.1216, 0.365], ["Nd", "2a", 0, 0.4197, 0.059], ["Sn", "2a", 0, 0.2517, 0.776], ["Sn", "2b", 0.5, 0.0901, 0.6748], ["Sn", "2b", 0.5, 0.2496, 0.1852], ["Sn", "2b", 0.5, 0.4238, 0.7349], ["S", "2a", 0, 0.0149, 0.7397], ["S", "2a", 0, 0.1653, 0.6028], ["S", "2a", 0, 0.2582, 0.0645], ["S", "2a", 0, 0.4924, 0.78], ["S", "2b", 0.5, 0.043, 0.4779], ["S", "2b", 0.5, 0.1228, 0.1875], ["S", "2b", 0.5, 0.1593, 0.8472], ["S", "2b", 0.5, 0.2317, 0.3867], ["S", "2b", 0.5, 0.3181, 0.6357], ["S", "2b", 0.5, 0.3639, 0.9157], ["S", "2b", 0.5, 0.3726, 0.2206], ["S", "2b", 0.5, 0.4761, 0.539]], "relaxed_in": "r²SCAN", "starting_structure": "a measured one from the Crystallography Open Database"}, "ground_state": {"method": "r²SCAN", "program": "our DFT code", "energy_above_hull_meV_per_atom": 0, "magnetic_order_without_4f_moments": "none"}, "notes_on_the_results": {"notes": ["The gap of these bands, 0.56 eV, is well under HSE06's with spin–orbit coupling, 0.97, so a light band's mass is probably too light.", "The remaining notes are on the crystal's structure and ground state.", "At its size, the gap in r²SCAN is typically 20 to 40% too narrow, by our tests, and can be under half the real one."], "on_the_method": {"known_error": "We have no test on bands as narrow as its holes', whose masses depend strongly on the functional, and whose real carriers often hop as small polarons."}}, "run_times": {"this_property": ["Our DFT code, r²SCAN single point with band energies, 7 runs (40 atoms, 24 k-points): from 23 s (bands at 1 k-point) to 5.6 min (bands at 320 k-points) on 16 vCPUs (AMD EPYC), summing to 13 min.", "BoltzTraP2, band interpolation and Boltzmann transport (40 atoms, 4 bands, 187 irreducible k-points): 5 s on 4 vCPUs (AMD EPYC).", "Together these used 3.6 vCPU-hours."]}}